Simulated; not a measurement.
{"formula": "AgCuCdSnSe4", "space_group": "I-4", "property": "electric field gradients and quadrupole couplings", "method": {"name": "r²SCAN+rVV10", "program": "dft", "known_error": "In our tests on 74 crystals, 83 quadrupole couplings of various elements lay typically 10% from the measured ones, and within 25% four times in five, though small ones can be far off."}, "notes": ["The gradients are for atoms at rest. Vzz is the tensor's principal value of largest size. A coupling is the size of eQVzz/h, for the isotope's tabulated quadrupole moment Q (Stone, IAEA, INDC(NDS)-0833, 2021).", "Spin–orbit coupling is left out, which can move the gradients at and beside Sn. In our tests it moved some heavy elements' by next to nothing, and Bi's in Bi₂Se₃ by over half.", "The remaining notes are on the crystal's structure and ground state.", "r²SCAN+rVV10 puts Cu's and Ag's filled d levels too high, so such a compound's gap is typically 0.6 to 1.1 eV too narrow, and can close."], "caution": "Some of these results are doubtful; see the notes after them.", "values": {"sites": {"Ag": {"Vzz_1e21_V_per_m2": -3.47, "asymmetry": 0.0}, "Cu": {"Vzz_1e21_V_per_m2": 2.42, "asymmetry": 0.0, "Vzz_axis": "along c", "isotope": "63Cu", "quadrupole_coupling_size_MHz": 12.9, "highest_NQR_line_MHz": 6.44}, "Cd": {"Vzz_1e21_V_per_m2": -4.42, "asymmetry": 0.0}, "Sn": {"Vzz_1e21_V_per_m2": 1.47, "asymmetry": 0.0}, "Se": {"Vzz_1e21_V_per_m2": 25.7, "asymmetry": 0.33}}}, "structure": {"cell": {"a": 5.825, "c": 12.164}, "sites": [["Ag", "2a", 0, 0, 0], ["Cu", "2c", 0, 0.5, 0.25], ["Cd", "2b", 0, 0, 0.5], ["Sn", "2d", 0, 0.5, 0.75], ["Se", "8g", 0.2363, 0.2598, 0.1341]], "relaxed_in": "r²SCAN+rVV10", "starting_structure": "a calculated one from the Open Quantum Materials Database"}, "ground_state": {"method": "r²SCAN+rVV10", "program": "dft", "energy_above_hull_meV_per_atom": 24, "magnetic_order": "none"}, "notes_on_the_results": {"notes": ["By Löwdin's projections, Cu's d orbitals hold 9.81 electrons, and dxy + dx²−y² − (dxz + dyz)/2 − dz² is +0.04, with z along the axis of Vzz. These counts move charge from anions to cations, so they compare only between sites with like neighbours, and to about 0.03 electron. A positive imbalance makes Vzz more positive, but uneven p orbitals, which aren't counted, often outweigh it.", "At Ag, Cd, Sn and Se, a coarser mesh of k-points may change the gradient by up to a quarter, or by 0.04 × 10²¹ V/m² where it is small."]}, "run_times": {"this_property": ["r²SCAN+rVV10 single point with electric field gradients, 2 runs (8 atoms): 41 s (972 k-points) and 55 s (2,000 k-points) on 16 vCPUs (Intel Xeon).", "r²SCAN+rVV10 single point (8 atoms, 432 k-points): 35 s on 4 vCPUs (AMD EPYC).", "Together these used 28 vCPU-minutes."]}}